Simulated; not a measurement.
{"formula": "Ba2Si", "space_group": "Pnma", "property": "point defect", "of": {"defect": "K on Ba's site", "site": ["Ba", "4c", 0.0189, 0.25, 0.1715]}, "method": {"name": "DD-RSH-CAM supercell at one k-point, with the atoms held where r²SCAN left them after a search in PBEsol, and corrected for its size", "program": "VASP 6.6.1, with our DFT code for the band gap and the permittivities, and pydefect 0.10.1 for the correction", "known_error": "Four deep acceptors' levels were 0.4 to 1.2 eV deeper than measured."}, "notes": ["Only the nearest neighbours are listed, so longer bonds may be left out.", "A shallow level's depth isn't the hybrid's own, since the model takes its mass and permittivity from the study in r²SCAN."], "caution": "Some of these results are doubtful; see the notes after them.", "structure": {"cell": {"a": 8.465, "b": 5.411, "c": 10.121}, "sites": [["Ba", "4c", 0.0189, 0.25, 0.1715], ["Ba", "4c", 0.1464, 0.25, 0.5835], ["Si", "4c", 0.2492, 0.25, 0.9003]], "relaxed_in": "r²SCAN", "starting_structure": "a calculated one from the Materials Project"}, "values": {"host_band_gap_eV": 0.18, "stable_charges": [0, -1], "transition_levels": [{"charges": "0/-1", "above_valence_band_eV": 0.0, "below_conduction_band_eV": 0.18, "kind": "shallow acceptor"}]}, "ground_state": {"method": "r²SCAN", "program": "our DFT code", "energy_above_hull_meV_per_atom": 0, "magnetic_order": "none"}, "notes_on_the_results": {"notes": ["Those differ slightly, which adds to the error of any difference between the runs, and can by itself fail a check.", "Charges from +1 to −1 were calculated, in a supercell of 48 atoms whose images lie 13.2 Å apart. There, at one mean-value k-point, away from Γ, VASP relaxed eleven defect structures with PBEsol, and then, with r²SCAN, the best at each charge that the defect held. A relaxation stops, often at its first step in the second functional, once it is predicted to gain under 4 meV more in the first or 8 meV in the second, and that gain is counted. One that runs out of steps may have up to 50 meV left. The size correction (after Kumagai and Oba) uses a static permittivity of 26 to 39 by axis, from our DFT code's perturbation theory with r²SCAN. That functional gives this crystal a direct gap of only 0.16 eV, so the permittivity is a rough one, from a coarse k-mesh that avoids the points of high symmetry. Of two sites it is on the one that is lowest at a charge of −1, by 0.14 eV in PBEsol. Its other charges were started only there, and on another site its levels may differ.", "VASP then ran DD-RSH-CAM on two of the defect's structures and on the perfect cell, with the atoms held. Those are the states that were stable in r²SCAN or might become so, and the hybrid hasn't tested any other charge. The valence-band top is the perfect cell's highest level, moved by r²SCAN's step from its k-point to the true top, and the gap of 0.2 eV is DD-RSH-CAM's by our DFT code. DD-RSH-CAM's share of exact exchange falls from 100% at short range to 6% at long range, which is the inverse of the crystal's electronic permittivity, and is half way between at 0.4 Å.", "As the Fermi level rises through the gap, the defect's charge goes from 0 to −1. (0/−1) is shallow: no deeper state of its hole was found, and a hydrogen-like model with a calculated band mass of 0.41 free-electron masses binds it by under 0.01 eV. No positive state was found to be stable in the gap.", "Counting from the valence-band top, the study from r²SCAN's energies, in HSE06's gap of 0.3 eV, has (0/−1) shallow, under 0.01 eV from the valence-band top by a hydrogen-like model.", "At a charge of −1, it has 5 Si at 3.52 to 4.16 Å and 5 Ba at 3.84 to 4.03 Å, where Ba had 5 Si at 3.37 to 4.07 Å and 5 Ba at 3.93 to 4.07 Å.", "In DD-RSH-CAM some of the charge is in a band at a charge of 0, so that state is left out.", "These further numbers aren't settled. A state at a charge of 0 isn't counted, since some of the charge is in a band. If it is counted, then by DD-RSH-CAM's own states, at 0 and −1, (0/−1) lies 0.14 eV inside the valence band. The energy of so spread a hole depends on the cell. At its one k-point, the perfect crystal's highest filled level lies 0.30 eV below the valence-band top, and the hole gains up to 0.09 eV by exchange with itself.", "The remaining notes are on the crystal's structure and ground state.", "In r²SCAN, a gap as narrow as this crystal's is often half the real one, or less."]}, "run_times": {"this_property": ["Our DFT code, r²SCAN DFPT permittivity and Born charges with their ground state (12 atoms, 90 k-points, further k-points of its own for the field's response): 3.1 min on 16 vCPUs (Intel Xeon).", "Our DFT code, RPA@r²SCAN dielectric matrix at one q-point with its ground state (12 atoms, 2 k-points, 1,934 empty bands, 150 eV screening cutoff): 4.4 min on 16 vCPUs (Intel Xeon).", "Our DFT code, DD-RSH-CAM single point (12 atoms, 32 k-points): 52 s on 32 vCPUs (AMD EPYC).", "Our DFT code, DD-RSH-CAM's screened stand-in single point with band energies, 2 runs (12 atoms, 32 k-points): 72 s (bands at 4 k-points) and 80 s (bands at 2 k-points) on 32 vCPUs (AMD EPYC).", "Our DFT code, r²SCAN single point, 2 runs (12 atoms): 10 s (24 k-points) and 18 s (90 k-points) on 4 vCPUs (Intel Xeon).", "Our DFT code, HSE06 single point with band energies, 2 runs (12 atoms, 32 k-points): 69 s (bands at 2 k-points) and 92 s (bands at 4 k-points) on 32 vCPUs (Intel Xeon).", "Our DFT code, r²SCAN single point with band energies (12 atoms, 54 k-points, bands at 4 k-points): 15 s on 4 vCPUs (Intel Xeon).", "Our DFT code, r²SCAN DFPT permittivity and Born charges with their ground state (12 atoms, 24 k-points): 3.1 min on 16 vCPUs (Intel Xeon).", "Our DFT code, r²SCAN DFPT Γ-point phonons with their ground state (12 atoms, 24 k-points): 5.2 min on 16 vCPUs (Intel Xeon).", "pydefect, finite-size charge corrections, 12 runs: 2 s each on 4 vCPUs, summing to 24 s.", "Its runs, timed or not, include those on the perfect crystal, and the semilocal search for the defect's structures."]}}